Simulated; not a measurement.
{"formula": "AgPdO2", "space_group": "P2/m", "property": "Seebeck coefficient against doping and temperature", "of": {"carriers": "electrons"}, "method": {"name": "Boltzmann equation at a constant relaxation time, on HSE06's bands with spin–orbit coupling, as our own script fitted them to its levels and r²SCAN's", "program": "The DFT code and BoltzTraP2 26.3.1", "known_error": "In our tests on 16 doped crystals with gaps under 1 eV in r²SCAN, it missed 66 measured coefficients by 20 μV/K in the median, and nine in ten by under 70."}, "notes": ["BoltzTraP2 interpolated the bands from 520 k-points that symmetry leaves distinct, and misses further points near the edges by about 1 meV.", "Each mass is that of one parabolic band with as many electrons and the same conductivity or Seebeck coefficient. Those are of the electrons alone, and count the undoped crystal's own among them.", "The values without an axis are for grains of all orientations side by side. In so low a symmetry the axes are the conductivity's principal ones, which are found anew at each doping and temperature.", "While one sign of carrier conducts, the coefficient depends on how the relaxation time changes with energy, and not on its length. The second set of values has scattering in proportion to the density of states, which in doped crystals missed measurements by more, nearly always falling short, and sometimes had the wrong sign.", "The highest power factor is sought among the dopings of 10¹⁷ to 10²¹ per cm³ that give the coefficient the carriers' own sign, and leave the Fermi level within 0.5 eV of the gap.", "Doping only moves the Fermi level in the static crystal's bands, which is crude at 10²¹ per cm³. Phonon drag and polarons are left out, and whether the crystal can be so doped or so heated isn't calculated.", "The remaining notes are on the crystal's structure and ground state.", "r²SCAN puts Cu's and Ag's filled d levels too high, so such a compound's gap is typically 0.8 to 1.5 eV too narrow, and can close."], "caution": "Some of these results are doubtful; see the notes after them.", "structure": {"cell": {"a": 6.205, "b": 3.021, "c": 6.338, "beta": 117.28}, "sites": [["Ag", "1a", 0, 0, 0], ["Ag", "1c", 0, 0, 0.5], ["Pd", "1d", 0.5, 0, 0], ["Pd", "1h", 0.5, 0.5, 0.5], ["O", "2m", 0.2626, 0, 0.3585], ["O", "2n", 0.4025, 0.5, 0.7635]], "relaxed_in": "r²SCAN", "starting_structure": "a calculated one from the Materials Project"}, "values": {"net_doping_per_cm3": [1e+18, 1e+19, 1e+20, 1e+21], "seebeck_coefficient_microvolt_per_K": {"300 K": [-547, -350, -160, -41], "600 K": [-628, -430, -235, -81], "900 K": [-663, -481, -285, -116]}, "seebeck_coefficient_with_scattering_by_density_of_states_microvolt_per_K": {"300 K": [-514, -317, -133, -10], "600 K": [-587, -389, -195, -33], "900 K": [-622, -430, -234, -58]}, "seebeck_coefficient_by_axis_microvolt_per_K": {"best conducting": {"300 K": [-547, -349, -160, -40], "600 K": [-628, -430, -235, -81], "900 K": [-667, -481, -286, -117]}, "second": {"300 K": [-544, -347, -158, -37], "600 K": [-623, -424, -230, -76], "900 K": [-661, -474, -279, -110]}, "third": {"300 K": [-574, -375, -180, -56], "600 K": [-654, -456, -260, -99], "900 K": [-650, -507, -311, -134]}}, "conductivity_over_relaxation_time_1e18_per_ohm_m_s": {"300 K": [0.045, 0.45, 4.5, 39], "600 K": [0.043, 0.43, 4.3, 37], "900 K": [0.042, 0.4, 4.0, 35]}, "conductivity_over_relaxation_time_by_axis_1e18_per_ohm_m_s": {"best conducting": {"300 K": [0.075, 0.75, 7.4, 64], "600 K": [0.072, 0.72, 7.1, 61], "900 K": [0.069, 0.67, 6.6, 58]}, "second": {"300 K": [0.053, 0.52, 5.2, 41], "600 K": [0.049, 0.49, 4.8, 39], "900 K": [0.046, 0.45, 4.4, 36]}, "third": {"300 K": [0.0077, 0.079, 0.87, 11], "600 K": [0.0092, 0.092, 0.95, 11], "900 K": [0.01, 0.097, 0.99, 10]}}, "undoped_seebeck_coefficient_microvolt_per_K": {"600 K": -458, "900 K": -371}, "undoped_seebeck_coefficient_with_scattering_by_density_of_states_microvolt_per_K": {"600 K": -802, "900 K": -602}, "undoped_seebeck_coefficient_by_axis_microvolt_per_K": {"best conducting": {"600 K": -600, "900 K": -451}, "second": {"600 K": -551, "900 K": -455}, "third": {"600 K": 293, "900 K": 132}}, "undoped_conductivity_over_relaxation_time_1e18_per_ohm_m_s": {"600 K": 8.5e-05, "900 K": 0.0083}, "undoped_conductivity_over_relaxation_time_by_axis_1e18_per_ohm_m_s": {"best conducting": {"600 K": 0.00013, "900 K": 0.013}, "second": {"600 K": 8.9e-05, "900 K": 0.0085}, "third": {"600 K": 3.5e-05, "900 K": 0.0035}}, "undoped_carriers_of_each_sign_per_cm3": {"600 K": 1400000000000000.0, "900 K": 1.5e+17}, "fermi_level_above_the_conduction_band_bottom_eV": {"300 K": [-0.1, -0.04, 0.03, 0.23], "600 K": [-0.26, -0.14, -0.01, 0.22], "900 K": [-0.43, -0.25, -0.07, 0.2]}, "conductivity_mass_in_electron_masses": {"300 K": [0.63, 0.63, 0.63, 0.73], "600 K": [0.65, 0.65, 0.66, 0.76], "900 K": [0.7, 0.7, 0.71, 0.81]}, "seebeck_mass_in_electron_masses": {"300 K": [1.5, 1.5, 1.5, 1.4], "600 K": [1.4, 1.4, 1.4, 1.4], "900 K": [1.4, 1.4, 1.4, 1.4]}, "highest_power_factor_over_relaxation_time_1e10_W_per_m_K2_s": {"300 K": 12, "600 K": 28, "900 K": 48}, "doping_at_that_power_factor_per_cm3": {"300 K": 1e+20, "600 K": 3e+20, "900 K": 6e+20}, "seebeck_coefficient_at_that_power_factor_microvolt_per_K": {"300 K": -152, "600 K": -147, "900 K": -147}, "gap_of_these_bands_eV": 1.23}, "ground_state": {"method": "r²SCAN", "program": "dft", "energy_above_hull_meV_per_atom": 0, "magnetic_order": "none"}, "notes_on_the_results": {"notes": ["The bands are r²SCAN's, corrected by a fit to HSE06's own levels at 62 k-points. Near the edges the fit misses a point that is left out of it by about 13 meV, on average.", "The bands have a gap of 1.23 eV, against a gap of 0.26 eV in r²SCAN with spin–orbit coupling.", "Within 0.3 eV of their bottom, the conduction bands have minima at a point near k = (0.5, 0.29, 0) (2 valleys) and at the zone-boundary point k = (0.5, 0, −0.5) (one valley, 0.20 eV higher). Here k is in the reciprocal axes of the conventional cell. Valleys with a barrier of under 15 meV between them count as one.", "The undoped crystal's own electrons and holes change the coefficient by 10 μV/K or more up to 10¹⁸ per cm³ at 900 K, and the second set's often at heavier doping and lower temperature too. Those values hang on the gap, and on giving electrons and holes the same relaxation time.", "The undoped values hang on the gap, and the coefficient above all on the assumption that electrons and holes have the same relaxation time. At 600 K they hold only for a perfect crystal, since a real one's defects can outnumber so few carriers. At 600 K the coefficient can be tens of μV/K off, since the sums count no state over 18 kT from the Fermi level. At 300 K the gap is too wide for the sums to give them.", "The remaining notes are on the crystal's structure and ground state.", "Learned potentials relaxed some other structures of this formula and put them higher, and DFT didn't calculate them, so one may still be lower."]}, "run_times": {"this_property": ["r²SCAN+SOC single point with band energies, 7 runs (8 atoms, 168 k-points): from 10 s (bands at 37 k-points) to 32 s (bands at 138 k-points) on 16 vCPUs, summing to 2.0 min.", "Gaussian-process model of a hybrid's correction to the bands, 4 runs: 1 to 2 s each on 4 vCPUs (AMD EPYC), summing to 5 s.", "HSE06+SOC single point with band energies, 3 runs (8 atoms, 48 k-points, light settings): from 51 s (bands at 13 k-points) to 76 s (bands at 18 k-points) on 16 vCPUs (Intel Xeon), summing to 3.0 min.", "BoltzTraP2, band interpolation and Boltzmann transport (8 atoms, 6 bands, 520 irreducible k-points): 9 s on 4 vCPUs (AMD EPYC).", "BoltzTraP2, band interpolation and search for valleys (8 atoms, 6 bands, 520 irreducible k-points): 6 s on 4 vCPUs (AMD EPYC).", "Together these used 82 vCPU-minutes."]}}